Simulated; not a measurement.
{"formula": "BaZr(BO3)2", "space_group": "R-3", "property": "point defect", "of": {"defect": "Ba on Zr's site"}, "method": {"name": "r²SCAN supercell at one k-point, searched from several starting structures in PBEsol, corrected for its size, and set against HSE06's band edges", "program": "VASP 6.6.1, with our DFT code for the band edges and the permittivity, and pydefect 0.10.1 for the correction"}, "notes": ["Charges from +2 to −2 were calculated, in a supercell of 60 atoms whose images lie 9.7 Å apart. There, at one mean-value k-point, away from Γ, VASP relaxed 20 defect structures with PBEsol, and then, with r²SCAN, the best at each charge that the defect held. A relaxation stops, often at its first step in the second functional, once it is predicted to gain under 4 meV more in the first or 8 meV in the second, and that gain is counted. One that runs out of steps may have up to 50 meV left. The size correction (after Kumagai and Oba) uses a static permittivity of 13.1 to 14.2 by axis.", "Only the nearest neighbours are listed, so longer bonds may be left out.", "The remaining notes are on the crystal's structure and ground state.", "The gap in r²SCAN is typically 20 to 30% too narrow, by our tests."], "caution": "Some of these results are doubtful; see the notes after them.", "values": {"stable_charges": null, "transition_levels": null}, "structure": {"cell": {"a": 5.182, "c": 16.957}, "sites": [["Ba", "3a", 0, 0, 0], ["Zr", "3b", 0, 0, 0.5], ["B", "6c", 0, 0, 0.2384], ["O", "18f", 0.0345, 0.4619, 0.9066]], "relaxed_in": "r²SCAN", "starting_structure": "a calculated one from the Alexandria database"}, "ground_state": {"method": "r²SCAN", "program": "our DFT code", "energy_above_hull_meV_per_atom": 0, "magnetic_order": "none"}, "notes_on_the_results": {"notes": ["The band edges are HSE06's, by our DFT code, 6.1 eV apart. Aligned by the mean electrostatic potential, HSE06's valence-band top lies 0.81 eV below r²SCAN's, and its conduction-band bottom 0.36 eV above r²SCAN's, whose gap is 4.88 eV with the supercell's settings. Unless it is said below, a deep level stays put while those edges move, so its depth changes by that edge's shift.", "The defect's levels aren't settled, since at a charge of +2 a run didn't finish or didn't settle, and at a charge of 0 the whole cell rearranged. Started from the same rearrangement, the perfect supercell gains nothing that matters in PBEsol, so the rearrangement is the defect's own, and reaches too far for this cell.", "The study goes on without counting those runs of the defect, so none of the numbers below is settled. As the Fermi level rises through the gap, the defect's charge goes from 0 to −1, then −2. (0/−1) isn't settled: at a charge of 0, a state that holds its hole may be missing. (−1/−2) lies 1.92 eV above the valence-band top and 4.13 eV below the conduction-band bottom: its hole traps itself on a pair of O that were 2.39 Å apart. That comes from the closed shell's own orbital, counted from the band edge, which avoids the self-interaction that spreads such a carrier. This level moves with that edge, so HSE06's shift is no part of its depth. It isn't known whether the defect can turn positive.", "At a charge of −2, it has 6 O at 2.55 to 2.59 Å, where Zr had 6 O at 2.09 Å. At a charge of −1 the defect has the trapped hole. It is shared by two O, which close from 2.39 to 2.18 Å and hold 58% and 30% of its orbital.", "Formation energy, not settled: 1.36 eV with the Fermi level in mid-gap (5.31 eV or less at the valence-band top and −4.69 eV at the conduction-band bottom), under the conditions of growth that favour the defect most, with chemical potentials, counted from the elements at 0 K, of −5.52 eV for Ba and −9.26 eV for Zr, in equilibrium with O₂ gas at 1000 K and 1 bar, solid BaB₂O₄ from our own calculations and solid Ba₇Zr(BO₃)₆ (structure by analogy). Under the conditions that favour it least, it costs 4.16 eV more. Where the energy is below zero, the defect would form until it had moved the Fermi level.", "At a charge of −1 the defect can capture an electron from the conduction-band bottom, which frees 4.13 eV. Its luminescence isn't settled, since its levels aren't, so these numbers are only for information. The atoms then move, by 6.0 amu^½ Å in mass-weighted distance, and give 1.29 eV to phonons, so the emission peaks at 2.84 eV. Of that relaxation, 0.45 eV is the correction for the cell's size, mostly for the ions' polarisation beyond it. The motion and its forces are only those within the cell. By the forces that set off that motion, the phonons' mean energy is 86 meV, and so the Huang–Rhys factor is 15. That makes the band 0.78 eV wide at half its height in the cold, and 0.81 eV at 300 K. The two states' parabolas cross 1.6 eV up, which is the classical barrier to capture without light. Any error in HSE06's gap passes into these energies.", "At a charge of +2, +1 and 0 at least one starting structure didn't settle, or rearranged the whole cell, and is left out.", "These further numbers aren't settled. States at a charge of +2 and 0 aren't counted, since this method can't put a further, loosely held hole on the same footing as the trapped first one. If they are counted, then by r²SCAN's own states, at +2, +1, 0, −1 and −2, without the trapped one, the metastable (0/−1) lies 0.30 eV above the valence-band top, and (+2/−1) lies 0.31 eV above the valence-band top. A carrier in a wide orbital is counted from its band edge there, and moves with it from r²SCAN to HSE06. The energy of so spread a hole depends on the cell. At its one k-point, the perfect crystal's highest filled level lies 0.03 eV below the valence-band top.", "Another form of this crystal is 1 meV per atom lower, so this one may be unstable to a distortion that this supercell can't hold."], "on_the_method": {"known_error": "This sort of defect wasn't checked systematically, but donors' levels deeper than 0.1 eV were 0.4 eV from measured ones on average, and anion vacancies' 0.6 eV; formation energies were 0.5 eV off for Schottky and Frenkel pairs, nearly all in halides, and a like calculation of neutral oxygen vacancies was 0.8 eV off."}}, "run_times": {"this_property": ["Our DFT code, r²SCAN single point (10 atoms, 81 k-points): 5 s on 4 vCPUs (Intel Xeon).", "Our DFT code, HSE06 single point with band energies (10 atoms, 50 k-points, bands at 1 k-point): 13 s on 16 vCPUs (Intel Xeon).", "Our DFT code, r²SCAN single point with band energies (10 atoms, 196 k-points, bands at 4 k-points): 8 s on 4 vCPUs (Intel Xeon).", "Our DFT code, r²SCAN DFPT Γ-point phonons, permittivity and Born charges with their ground state (10 atoms, 81 k-points, further k-points of its own for the field's response): 11 s on 16 vCPUs (AMD EPYC).", "pydefect, finite-size charge corrections, 23 runs: 2 to 5 s each on 4 vCPUs, summing to 67 s.", "Its runs, timed or not, include those on the perfect crystal, and any on an element, but not those behind its hull of competing phases."]}}